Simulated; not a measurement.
{"formula": "NbMnPd2", "space_group": "P4/mmm", "property": "relaxed structure and formation energy", "method": {"name": "r²SCAN", "program": "dft", "known_error": "On magnetic metals in our tests, it missed measured formation enthalpies by 0.08 eV per atom and volumes by 2% on average. Its competing phases and elements may have used any of our builds. Put on one zero, their energies agreed within 0.13 meV per atom in nine of ten, but about one magnetic run in fifty ended in another state."}, "notes": ["A learned potential took the relaxation's first steps, and DFT finished it. No distortion of lower symmetry was looked for, except any that an order of spins or orbitals brings, so the crystal may be unstable against one.", "The hull is built from a list of measured and predicted phases of these elements, in the same method. Most of those were relaxed by a learned potential and then loosely by DFT, which in a few left the potential's cell as it was.", "In our tests the cohesive energies of 22 transition metals missed by 0.4 eV per atom on average, and a compound carries its elements' errors in proportion.", "The states at the Fermi level are averaged over about 0.1 eV.", "The formation energy is relative to bcc Nb, antiferromagnetic δ-Mn (lower in r²SCAN than its usual form) and fcc Pd (ferromagnetic in r²SCAN, unlike the real metal; the moments lower that metal by about 10 meV per Pd atom).", "Our list of phases has no other structure of this formula, so none was compared.", "r²SCAN can give a metal moments that are too large, or that the real one lacks, and can choose the wrong order."], "structure": {"cell": {"a": 3.917, "c": 3.963}, "sites": [["Nb", "1a", 0, 0, 0], ["Mn", "1c", 0.5, 0.5, 0], ["Pd", "2e", 0, 0.5, 0.5]], "relaxed_in": "r²SCAN", "before_relaxation": {"source": "a calculated one from the Alexandria database", "space_group": "P4/mmm", "cell": {"a": 3.889, "c": 4.021}, "sites": [["Nb", "1a", 0, 0, 0], ["Mn", "1c", 0.5, 0.5, 0], ["Pd", "2e", 0, 0.5, 0.5]]}}, "values": {"formation_energy_eV_per_atom": -0.304, "energy_above_hull_meV_per_atom": 139, "cohesive_energy_eV_per_atom": 4.77, "band_gap_eV": 0.0, "states_at_fermi_level_per_eV_per_atom": 0.41, "unenhanced_sommerfeld_coefficient_mJ_per_K2_per_mol_of_atoms": 0.97, "density_g_per_cm3": 9.85, "volume_Å3_per_atom": 15.2, "magnetic_order": "ferrimagnetic", "kind_of_order_is_decided_in_this_method": true, "net_moment_μB_per_formula_unit": 1.85, "dimensions_of_bonding": 3, "is_polar": false, "nearest_neighbours_Å": {"Nb–Mn": 2.77, "Pd–Pd": 2.77}, "neighbours": {"Nb": "4 Mn at 2.77 Å and 8 Pd at 2.79 Å [cuboctahedron]", "Mn": "4 Nb at 2.77 Å and 8 Pd at 2.79 Å [cuboctahedron]", "Pd": "4 Pd at 2.77 Å, 4 Nb at 2.79 Å and 4 Mn at 2.79 Å [cuboctahedron]"}, "shortest_distances_of_other_pairs_Å": {"Nb–Nb": 3.92, "Mn–Mn": 3.92}, "lowest_mixture_of_other_formulas": [{"formula": "MnPd", "space_group": "P4/mmm", "share_of_atoms": 0.5, "formation_energy_eV_per_atom": -0.544, "structure_is_from": "the Materials Project"}, {"formula": "NbPd2", "space_group": "Immm", "share_of_atoms": 0.25, "formation_energy_eV_per_atom": -0.436, "structure_is_from": "the Materials Project"}, {"formula": "Nb2Pd", "space_group": "Fmmm", "share_of_atoms": 0.25, "formation_energy_eV_per_atom": -0.244, "structure_is_from": "the Materials Project"}], "energy_above_that_mixture_meV_per_atom": 139}, "run_times": {"relaxation_and_ground_state": ["The learned potential PET-OMat, first guess at the structure, which DFT may not use (4 atoms): 19 s on 4 vCPUs (AMD EPYC).", "r²SCAN single point, 2 runs (4 atoms, spin-polarised): 11 s (150 k-points) and 24 s (500 k-points, light settings) on 4 vCPUs (Intel Xeon).", "r²SCAN relaxation (4 atoms, 588 k-points, spin-polarised, 6 steps): 24 s on 4 vCPUs (Intel Xeon).", "r²SCAN relaxation, 3 runs (spin-polarised, 5 steps): from 13 s (4 atoms, 3,528 k-points) to 18 s (8 atoms, 810 k-points) on 16 vCPUs, summing to 44 s.", "r²SCAN single point, 12 runs (spin-polarised): from 10 s (4 atoms, 500 k-points, light settings) to 56 s (16 atoms, 196 k-points, light settings) on 4 vCPUs (Intel Xeon), summing to 4.5 min.", "r²SCAN single point (8 atoms, 792 k-points, spin-polarised): 21 s on 16 vCPUs (AMD EPYC).", "r²SCAN single point with band energies (4 atoms, 3,528 k-points, bands at 307 k-points, spin-polarised): 8 s on 16 vCPUs (AMD EPYC).", "Together these used 42 vCPU-minutes."]}}